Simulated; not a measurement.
{"material": "amorphous Si₆₄Zn₂₄Ti₁₂ oxide", "nominal_atomic_percent": {"O": 63.77, "Si": 23.19, "Ti": 4.35, "Zn": 8.7}, "how_its_cells_were_made": "The learned potential PET-MAD-S 1.6 cooled 6 melts of about 99 atoms (starting temperature 3700 to 4300 K) at 82 to 94 K/ps, with its pressure corrected to DFT's, to 45% of their starting temperature, and then to 300 K in a few ps. VASP, in r²SCAN+rVV10 without spin, then relaxed each glass's atoms and volume at 0 K. Springs kept the hot anions from pairing. So fast a quench leaves more disorder than a real glass has, and the composition may really crystallise or unmix.", "cell": "Number 2 of 6. One cell's values scatter about the glass's.", "atoms_in_the_cell": {"O": 64, "Si": 23, "Ti": 5, "Zn": 8}, "structure": {"method": "A learned potential's quench, last relaxed in r²SCAN+rVV10 by our DFT code.", "cubic_cell_side_angstrom": 11.327, "positions_angstrom": {"O": [[6.13, 10.05, 4.15], [2.25, 4.54, 5.55], [2.61, 11.18, 3.69], [8.65, 9.56, 4.7], [4.29, 8.15, 4.41], [7.8, 0.71, 4.87], [5.53, 10.87, 1.37], [5.18, 4.7, 6.73], [0.29, 5.39, 3.13], [4.52, 3.65, 9.57], [1.1, 6.74, 5.48], [4.38, 6.1, 8.99], [3.31, 0.92, 1.38], [6.92, 2.76, 6.24], [7.15, 2.37, 9.32], [6.01, 7.05, 7.27], [2.06, 0.3, 7.16], [3.33, 6.72, 6.76], [1.19, 2.07, 5.32], [7.8, 6.5, 0.98], [0.48, 6.97, 8.02], [10.69, 8.8, 6.43], [5.44, 8.42, 2.13], [5.8, 4.05, 4.25], [9.14, 7.27, 7.83], [4.51, 4.1, 1.88], [8.58, 8.68, 2.2], [10.38, 6.97, 1.41], [6.87, 6.79, 9.77], [8.03, 4.69, 8.46], [6.92, 10.21, 6.65], [3.71, 1.27, 8.84], [9.51, 2.76, 5.66], [0.03, 2.02, 8.61], [10.33, 10.43, 11.3], [3.36, 2.96, 3.89], [4.69, 9.23, 7.87], [1.95, 9.37, 5.58], [0.82, 8.06, 3.18], [3.14, 6.25, 2.33], [11.32, 1.63, 11.25], [0.91, 11.12, 1.65], [7.04, 7.61, 4.06], [9.84, 7.28, 4.0], [11.16, 4.6, 6.84], [7.64, 5.3, 5.97], [7.16, 4.43, 10.93], [9.57, 3.49, 10.13], [8.65, 0.97, 7.28], [3.03, 5.14, 11.16], [9.05, 8.22, 10.9], [9.26, 1.02, 9.94], [4.63, 0.14, 6.56], [5.46, 1.87, 2.69], [3.2, 9.63, 1.68], [3.53, 2.45, 6.47], [5.37, 1.74, 0.02], [8.31, 10.09, 9.36], [5.27, 6.13, 0.49], [6.04, 0.18, 8.76], [4.79, 8.98, 10.92], [1.46, 10.92, 10.41], [2.23, 4.74, 8.55], [10.69, 9.1, 9.04]], "Si": [[4.78, 9.46, 1.07], [0.35, 0.02, 0.14], [4.92, 1.03, 1.41], [10.6, 8.03, 7.84], [8.23, 1.83, 5.97], [2.54, 2.98, 5.29], [3.95, 5.44, 1.16], [11.04, 6.83, 2.87], [2.45, 11.09, 2.14], [5.71, 8.53, 3.72], [5.57, 10.53, 7.5], [10.44, 2.12, 9.97], [4.81, 3.26, 3.22], [4.67, 6.11, 7.34], [8.52, 8.25, 3.77], [8.0, 3.72, 9.75], [3.44, 4.87, 9.61], [7.37, 10.5, 5.1], [3.49, 1.06, 7.26], [8.96, 7.61, 1.03], [6.76, 5.98, 11.21], [6.4, 4.23, 5.76], [9.61, 9.54, 10.17]], "Ti": [[1.34, 5.62, 7.1], [0.57, 8.35, 5.13], [7.59, 6.39, 7.99], [5.24, 2.01, 9.62], [7.97, 0.48, 8.86]], "Zn": [[2.0, 5.45, 3.87], [5.19, 8.03, 9.4], [1.73, 0.05, 5.27], [11.24, 2.61, 6.71], [9.43, 4.69, 6.1], [2.86, 8.1, 2.96], [3.6, 8.59, 6.24], [1.34, 0.54, 8.88]]}}, "density": {"method": "The volume that VASP's r²SCAN+rVV10 gave after the learned potential's quench.", "known_error": "It was 4% from the measured density (root mean square) in 45 oxide glasses and dense films.", "g_per_cm3": 2.78}, "thermal_conductivity": {"method": "Calculated by the harmonic theory of Allen and Feldman, in r²SCAN+rVV10 without spin, by our plane-wave PAW DFT code. That relaxed the cell's atoms again at its volume, to 0.003 eV/Å, and found its force constants by perturbation theory, at 500 eV and Γ. They were interpolated to 4×4×4 wavevectors, with the long-ranged forces of the Born charges. A mode's diffusivity sums its couplings to the others by the heat flux, and we gave that sum's delta function a Gaussian's standard deviation of 1.4 meV, which is four spacings of the lower half of the modes. The modes have Bose–Einstein statistics, and the structure is frozen at every temperature. Anharmonicity, the long free paths of sound waves, any electrons' heat and a film's interfaces are left out.", "known_error": "It usually reads low, and it failed its check on films. For about 55 bulk oxide glasses at room temperature, it gave a median 0.8 of the measured value, and 0.65 to 1.1 for eight in ten. About a quarter of those were measured as diffusivities, which we multiplied by our own heat capacities. For 19 oxide and nitride films the median was 0.8 too, but that range was 0.5 to 1.6, and it predicted the changes between one laboratory's films no better than assuming none. In–Zn and In–Ga–Zn oxides read 0.45 to 0.75, and no oxide of Hf or Zr could be checked. Other temperatures are nearly unchecked, and the cold values can be much lower still, as Si₃N₄'s was at 100 K.", "cautions": ["Some of these results are doubtful; see the notes after them."], "at_300_k_w_per_m_k": 0.706, "along_x_y_and_z_at_300_k_w_per_m_k": [0.67, 0.701, 0.746], "by_temperature_w_per_m_k": {"100 K": 0.384, "150 K": 0.511, "200 K": 0.596, "250 K": 0.658, "300 K": 0.706, "400 K": 0.772, "500 K": 0.814, "600 K": 0.842}, "notes_on_the_results": {"cautions": ["In this cell, some interpolated modes away from Γ are imaginary, and are left out."]}}, "dielectric_response": {"method": "Perturbation theory in r²SCAN+rVV10 by our DFT code, on a shifted 2×2×2 mesh, with the ions' part from the harmonic modes at Γ. One soft mode can dominate that part in a cell.", "known_error": "These weren't themselves checked against measurements. In 356 oxide cells both constants were a median 2% above those of a method in VASP, whose static constant erred by about 25% against measured oxides. That one was 1.6 to 1.8 times too high for five of nine films with much La or Zr, and only 0.4 to 0.6 of the four highest measured constants, those of Nb₂O₅, SrTa₂O₆, LaLuO₃ and a bismuth borate.", "electronic_dielectric_constant": 2.59, "static_dielectric_constant": 6.91, "mean_born_charges_e": {"O": -1.74, "Si": 3.28, "Ti": 3.97, "Zn": 2.03}}, "run_times": ["r²SCAN+rVV10 relaxation, perturbation theory with a field and Allen–Feldman sums in our DFT code (100 atoms): 545 s on 16 vCPUs (AMD EPYC)."]}